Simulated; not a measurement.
{"step": "CH3N(CH)CH2CN(CH)CH3* → CH3N(CH)CCH2* + CH3NCH*", "face": "CoAl(110)", "about": "Part of a network of reactions for the thermal atomic layer deposition of CoAl on itself. The slab was cut from the crystal at rev-vdW-DF2's lattice (a = 2.839 Å), and is 6.2 Å thick, with its lowest 50% of atoms held and Al and Co outermost. It's the face that NiAl and RhAl have lowest in rev-vdW-DF2, and its surface energy is 5% above that of CoAl's own lowest, (210), at the middle of the film's range of chemical potentials. In rev-vdW-DF2's tests of this slab with Cl, CO and an adatom, a finer k-mesh than the energies' moved an energy of adsorption by up to 0.02 eV (0.8%), a wider cell (where the site was the same) by 0.006 eV (0.3%), and more held layers by 0.04 eV (1.9%), where the percentages are of those energies' mean size. The clean slab has no moment in rev-vdW-DF2, but r²SCAN+rVV10 has a magnetic state that is 41 meV an atom lower, which isn't used.", "method": "Plane-wave PAW DFT in our DFT code. rev-vdW-DF2 made the structures and vibrations, from starts that learned potentials proposed, and r²SCAN+rVV10, optB88-vdW and RPBE are single points on those structures. optB88-vdW is close kin to rev-vdW-DF2, so their agreement shows little, and RPBE has no dispersion, so it binds large fragments too weakly. A star marks what is adsorbed. Each fragment is alone in its cell on a clean face, where a film that grows is crowded and rough. Energies are electronic, with no zero-point energy unless they say so. The slab is Al32Co32, with its lowest 32 atoms held, in a cell of 0.91 nm² by 25 Å, with a dipole correction. Its k-mesh is 2×2 shifted for structures and 3×3 shifted for energies, which are extrapolated from a Gaussian smearing of 0.2 eV. Each energy had a search for lower electronic states. rev-vdW-DF2's also tested for a magnet, and the other methods have spin only where it found one. Wavenumbers are with the slab held still, so by the reduced mass the stretch of a bond to one of its atoms is too low, by up to about half where that atom is much the lighter. Reactants and products are each at their lowest found, and apart, from runs that aren't among those timed here. Atoms count as bonded within 1.22 times the sum of their covalent radii plus 0.1 Å, and hollows of different stacking aren't told apart.", "search": "The learned potential PET-MAD began 18 scans and 40 guesses with the bonds half made, and refined the lowest, which it also tried at 24 other places. Another learned potential climbed from 32 copies of the lowest tops. DFT tried 1 of the lowest paths, and a lower one may exist. Moves between sites and conformers are taken to be faster than the step. One calculator jumped between all these structures, which is the likely cause of any warning on its trajectory's energy.", "known_errors": ["Against 15 barriers of small molecules on Ru, Rh, Ir and NiAl, derived from measurements (three are those of functionals that match molecular beams, one of them RPBE), the mean absolute error was 0.41 eV (46% of the mean size) in rev-vdW-DF2, 0.50 (55%) in r²SCAN+rVV10, 0.35 (39%) in optB88-vdW and 0.16 (18%) in RPBE. On average rev-vdW-DF2 put the 7 from the gas 0.56 eV (77%) too low, the 5 splittings on the surface 0.29 eV (31%) too low and the 3 recombinations 0.28 eV (22%) too high. In rev-vdW-DF2, 29 differences between them of over 0.2 eV (0.87 on average) were 58% off, and 86% had the right sign. So rev-vdW-DF2 missed our pass mark (0.2 eV and 25%, with differences under 50% off and 85% right in sign). RPBE met it. Trends between faces are barely tested. No measured case had a halogen, a precursor or a large ligand, or was on Mo or a silicide.", "A random 162 steps were searched again on PET-MAD alone, about three times as hard and from another seed. In rev-vdW-DF2 its top was over 0.1 eV lower (about 14% of a typical barrier) in 24, and that much higher in 11. Only 10 of the lower ones were converged saddles that lead to the products, and those were at most 0.5 eV lower.", "As a test of the program alone, VASP made r²SCAN+rVV10 single points on the same structures for 1099 steps of smaller fragments without spin. Its barriers differed from our DFT code's by a mean 0.004 eV (0.6% of their mean size), and by at most 0.03."], "outcome": "The top is a saddle that was converged on DFT's forces, with a negative curvature along its mode. DFT relaxations from its two sides gave the structures before and after it. Those could stop at 0.05 eV/Å, so either may be a shelf and no true minimum.", "top_above_the_reactants_eV": {"rev-vdW-DF2": 0.48, "r²SCAN+rVV10": 0.44, "optB88-vdW": 0.48, "RPBE": 0.47, "range": "0.04 eV, 9% of their mean size (0.04 eV without RPBE)"}, "reaction_energy_eV": {"rev-vdW-DF2": -1.02, "r²SCAN+rVV10": -1.2, "optB88-vdW": -0.99, "RPBE": -1.07, "range": "0.21 eV, 20% of their mean size (0.21 eV without RPBE)", "signs": "agree"}, "rates": {"about": "By transition-state theory, at kT/h over the highest in free energy of the top and the two sides, with no tunnelling, diffusion or count of equivalent paths. Where two fragments meet, a constant is per site, and is to be multiplied by both coverages. The adsorbate's atoms vibrate harmonically on a rigid slab, with imaginary modes and those under 50 cm⁻¹ raised to that, which understates the entropy of what is loosely bound.", "°C": [200, 300, 400], "forward": {"rev-vdW-DF2_zero_point_change_to_the_top_eV": -0.05, "rev-vdW-DF2_prefactor_over_the_top_at_300_°C_per_s": "4.7e+12", "log10_rate_constant_per_s": {"rev-vdW-DF2": [8.1, 9.0, 9.6], "r²SCAN+rVV10": [8.5, 9.3, 9.8], "optB88-vdW": [8.1, 9.0, 9.6], "RPBE": [8.2, 9.0, 9.6], "range": [0.4, 0.3, 0.2], "range_without_RPBE": [0.4, 0.3, 0.2]}}, "backward": {"rev-vdW-DF2_zero_point_change_to_the_top_eV": 0.03, "rev-vdW-DF2_prefactor_over_the_top_at_300_°C_per_s": "1.8e+12", "log10_rate_constant_per_s": {"rev-vdW-DF2": [-4.0, -1.2, 0.8], "r²SCAN+rVV10": [-5.5, -2.4, -0.3], "optB88-vdW": [-3.6, -0.8, 1.1], "RPBE": [-4.5, -1.6, 0.4], "range": [1.9, 1.6, 1.4], "range_without_RPBE": [1.9, 1.6, 1.4]}}}, "in_rev-vdW-DF2": {"apart": {"CH3N(CH)CH2CN(CH)CH3*": "C to 1 Co; C to 1 Al and 1 Co; N to 1 Al; C to 1 Al and 2 Co", "CH3N(CH)CCH2*": "C to 1 Al and 1 Co; N to 1 Al; C to 1 Al and 2 Co; C to 1 Co", "CH3NCH*": "C to 1 Al and 2 Co; N to 1 Al and 1 Co"}, "along_the_path": {"before": {"eV_against_the_top_on_the_structures_mesh": -0.22, "parting_C9–N12_Å": 1.53, "bonded": "C to 1 Co; C to 1 Al and 1 Co; N to 1 Co; C to 1 Al and 2 Co"}, "top": {"eV_against_the_top_on_the_structures_mesh": 0.0, "parting_C9–N12_Å": 1.9, "bonded": "C to 1 Co; C to 1 Al and 1 Co; N to 1 Co; C to 1 Al and 2 Co"}, "after": {"eV_against_the_top_on_the_structures_mesh": -1.3, "parting_C9–N12_Å": 3.61, "bonded": "C to 1 Co (×2); N to 1 Al and 1 Co; C to 1 Al and 2 Co"}}, "at_the_top": {"bonds_to_the_slab_Å": {"C1–Co(s)": [1.84], "C8–Co(s)": [1.94], "C8–Al(s)": [2.37], "N12–Co(s)": [1.96], "C13–Co(s)": [1.91, 2.08], "C13–Al(s)": [2.37]}, "own_bonds_Å": {"C1–N3": 1.35, "N3–C4": 1.47, "N3–C8": 1.44, "C8–C9": 1.44, "N12–C13": 1.41, "N12–C15": 1.48}, "bader_charge_e": -1.37, "bader_charges_e": {"C1": 0.23, "N3": -1.12, "C4": 0.32, "C8": -0.14, "C9": 0.03, "N12": -0.93, "C13": -0.17, "C15": 0.3}, "work_function_eV": {"clean": 5.0, "with_it": 3.41}, "d_band_centre_of_the_bonded_atoms_when_clean_eV": -0.72, "largest_move_of_a_slab_atom_Å": 0.25, "wavenumbers_cm-1": "352i 78 134 139 163 170 216 260 276 281 317 335 364 408 434 440 516 590 612 695 757 798 807 851 884 999 1062 1064 1072 1086 1092 1120 1137 1190 1231 1314 1336 1377 1404 1418 1427 1430 1438 1460 2775 2901 2937 2941 2976 2978 3001 3007 3033 3055", "structure_Å": "C1 0.00 0.00 1.73; H2 -0.26 -0.80 2.44; N3 0.29 1.14 2.38; C4 0.22 1.18 3.85; H5 1.15 1.60 4.26; H6 0.10 0.16 4.22; H7 -0.63 1.79 4.20; C8 0.71 2.31 1.65; C9 0.54 3.57 2.33; H10 0.36 3.58 3.41; H11 1.24 4.37 2.05; N12 -1.04 4.48 1.82; C13 -1.01 5.83 1.41; H14 -1.60 6.46 2.11; C15 -2.01 4.14 2.88; H16 -2.17 3.05 2.88; H17 -1.62 4.47 3.86; H18 -2.97 4.63 2.68; Co(s) 0.02 -0.24 -0.09; Al(s) -0.90 2.10 -0.08; Co(s) 1.55 2.08 -0.08; Co(s) -1.65 4.49 -0.05; Al(s) -2.58 6.75 -0.11; Co(s) -0.08 6.61 -0.07"}}, "run_times": ["a search for a fragment's poses with the learned potential PET-MAD (82 atoms): 476 s on 16 vCPUs (AMD EPYC).", "a search for a step's saddles with the learned potential PET-MAD (82 atoms): 1,476 s on 16 vCPUs (Intel Xeon).", "rev-vdW-DF2 search for a saddle and its ends in our DFT code, with the learned potential PET-MAD choosing the steps (82 atoms): 293 s on 16 vCPUs (AMD EPYC).", "rev-vdW-DF2 relaxation of a slab in our DFT code (64 atoms): 17 s on 16 vCPUs (AMD EPYC).", "rev-vdW-DF2 single point on a slab in our DFT code, with a search for lower electronic states, 3 runs (64 to 82 atoms): 11 to 904 s each on 16 vCPUs (AMD EPYC, Intel Xeon).", "r²SCAN+rVV10 single point on a slab in our DFT code, with a search for lower electronic states, 2 runs (64 to 82 atoms): 66 to 111 s each on 16 vCPUs (AMD EPYC).", "optB88-vdW single point on a slab in our DFT code, with a search for lower electronic states, 2 runs (64 to 82 atoms): 23 to 113 s each on 16 vCPUs (AMD EPYC, Intel Xeon).", "RPBE single point on a slab in our DFT code, with a search for lower electronic states, 2 runs (64 to 82 atoms): 18 to 55 s each on 16 vCPUs (AMD EPYC, Intel Xeon).", "searches for saddles and their ends with a learned potential, and not DFT (82 atoms): 22 s on one shared H100.", "rev-vdW-DF2 force constants of an adsorbate by finite differences in our DFT code, 3 runs (82 atoms): 431 to 1,215 s each on 16 vCPUs (AMD EPYC, Intel Xeon)."]}